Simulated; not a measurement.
{"formula": "Fe4Au", "space_group": "I4/m", "property": "relaxed structure and formation energy", "method": {"name": "r²SCAN", "program": "our DFT code", "known_error": "On magnetic metals in our tests, it missed measured formation enthalpies by 0.08 eV per atom and volumes by 2% on average. Its competing phases and elements may have used any of our builds. Put on one zero, their energies agreed within 0.13 meV per atom in nine of ten, but about one magnetic run in fifty ended in another state."}, "notes": ["A learned potential took the relaxation's first steps, and DFT finished it. No distortion of lower symmetry was looked for, except any that an order of spins or orbitals brings, so the crystal may be unstable against one.", "The values with spin–orbit coupling rest on a further run, with no atom moved and the spins started along c. All the others leave it out. In our tests on six compounds, our DFT code and VASP differed by 0.01 eV per atom on average in the coupling's effect on the formation energy.", "The hull is built from a list of measured and predicted phases of these elements, in the same method. Most of those were relaxed by a learned potential and then loosely by DFT, which in a few left the potential's cell as it was.", "In our tests the cohesive energies of 22 transition metals missed by 0.4 eV per atom on average, and a compound carries its elements' errors in proportion.", "The states at the Fermi level are averaged over about 0.1 eV.", "The formation energy is relative to ferromagnetic bcc Fe and fcc Au.", "Our list of phases has no other structure of this formula, so none was compared.", "r²SCAN puts the magnetic metals Cr, Fe and Co too low in energy beside many of their compounds, so one that has been made can seem unstable, most of all where that element is among its competing phases. In our tests, the formation energies of CoSb, Co₂P, Zr₂Co, HfCo₂, FeGe, FeSi and Cr₃Si lay about 0.1 to 0.2 eV per atom above measured ones, but those of Pt's alloys with Cr or Fe (CrPt₃, FePt, FePt₃ and Fe₃Pt) lay about as far below.", "r²SCAN can give a metal moments that are too large, or that the real one lacks, and can choose the wrong order."], "values": {"formation_energy_eV_per_atom": 0.04, "energy_above_hull_meV_per_atom": 40, "cohesive_energy_eV_per_atom": 4.38, "band_gap_eV": 0.0, "states_at_fermi_level_per_eV_per_atom": 0.61, "unenhanced_sommerfeld_coefficient_mJ_per_K2_per_mol_of_atoms": 1.44, "density_g_per_cm3": 10.66, "volume_Å3_per_atom": 13.1, "magnetic_order": "ferromagnetic", "kind_of_order_is_decided_in_this_method": true, "net_moment_μB_per_formula_unit": 11.47, "formation_energy_with_spin_orbit_eV_per_atom": 0.024, "band_gap_with_spin_orbit_eV": 0.0, "states_at_fermi_level_with_spin_orbit_per_eV_per_atom": 0.57, "dimensions_of_bonding": 3, "is_polar": false, "nearest_neighbours_Å": {"Fe–Fe": 2.5, "Fe–Au": 2.66}, "neighbours": {"Fe": "7 Fe (4 at 2.50, 2 at 2.57 and 1 at 2.77 Å) and 3 Au (2 at 2.66 and 1 at 2.82 Å)", "Au": "12 Fe (8 at 2.66 and 4 at 2.82 Å) and 2 Au at 3.10 Å"}, "lowest_mixture_of_other_formulas": [{"formula": "Fe", "share_of_atoms": 0.8}, {"formula": "Au", "share_of_atoms": 0.2}], "energy_above_that_mixture_meV_per_atom": 40}, "structure": {"cell": {"a": 6.496, "c": 3.105}, "sites": [["Fe", "8h", 0.1849, 0.3935, 0], ["Au", "2a", 0, 0, 0]], "relaxed_in": "r²SCAN", "before_relaxation": {"source": "a calculated one from the Alexandria database", "space_group": "I4/m", "cell": {"a": 6.568, "c": 3.041}, "sites": [["Fe", "8h", 0.1825, 0.3921, 0], ["Au", "2a", 0, 0, 0]]}}, "run_times": {"relaxation_and_ground_state": ["The learned potential PET-OMat, first guess at the structure, which DFT may not use (5 atoms): 8 s on 4 vCPUs (Intel Xeon).", "Our DFT code, r²SCAN single point, 9 runs: from 5 s (5 atoms, 648 k-points, light settings) to 24 s (5 atoms, 648 k-points, spin-polarised, light settings) on 4 vCPUs, summing to 2.0 min.", "Our DFT code, r²SCAN single point, 7 runs (spin-polarised): from 5 s (10 atoms, 324 k-points, light settings) to 20 s (10 atoms, 648 k-points) on 16 vCPUs, summing to 88 s.", "Our DFT code, r²SCAN relaxation, 4 runs (spin-polarised): from 10 s (5 atoms, 648 k-points, 6 steps) to 97 s (20 atoms, 160 k-points, 8 steps) on 16 vCPUs, summing to 2.5 min.", "Our DFT code, r²SCAN single point with band energies (5 atoms, 1,280 k-points, bands at 409 k-points, spin-polarised): 18 s on 16 vCPUs (Intel Xeon).", "Our DFT code, r²SCAN single point with density of states (5 atoms, 375 k-points, 3,000-point k-mesh for the density of states, spin-polarised): 6 s on 16 vCPUs (AMD EPYC).", "Our DFT code, r²SCAN+SOC single point with density of states (5 atoms, 375 k-points, 3,000-point k-mesh for the density of states): 29 s on 16 vCPUs (Intel Xeon).", "Together these used 87 vCPU-minutes."]}}